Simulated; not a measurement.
{"formula": "Ag4AuZn", "space_group": "Amm2", "property": "optical response and colour of a metal", "method": {"name": "r²SCAN", "program": "dft", "known_error": "In our tests on 21 metals, its reflectance near 633 nm missed the measured one by 4 percentage points in the median, but by 19 to 28 in copper, TiN and AuAl₂, and in an earlier test by 38 in VN."}, "notes": ["The spectrum is that of independent particles, without local fields or spin–orbit coupling. The free electrons' damping isn't calculated, but taken as 0.1 eV. The transitions between bands are smeared by 0.1 eV, and their lifetimes, which would smooth peaks and dips, are left out.", "A reflectance is a flat surface's at normal incidence, and the colour is that of its mirror reflection in daylight. They and ε are means over polarisations. The film is free-standing and has that mean ε, and the sunlight is AM1.5G. The sphere is far smaller than the wavelength, and a value for a range is a mean over photon energy.", "r²SCAN puts the filled d bands of Ag too high, so any transitions from them begin too low, in a true metal by some tenths of an eV.", "The lowest plasmon is taken as the first energy at which ε₁ rises through zero with an ε₂ under 2, or under 5 if that zero is sharp."], "structure": {"cell": {"a": 4.68, "b": 2.888, "c": 14.938}, "sites": [["Ag", "2a", 0, 0, 0], ["Ag", "2a", 0, 0, 0.3374], ["Ag", "2b", 0.5, 0, 0.1093], ["Ag", "2b", 0.5, 0, 0.7848], ["Au", "2a", 0, 0, 0.6696], ["Zn", "2b", 0.5, 0, 0.4463]], "relaxed_in": "r²SCAN", "starting_structure": "a calculated one from the Alexandria database"}, "values": {"unscreened_plasma_energy_of_free_electrons_eV": 7.71, "least_unscreened_plasma_energy_over_polarisations_eV": 7.16, "polarisation_of_plasmon_and_onset": "along a", "lowest_plasmon_eV": null, "interband_onset_eV": null, "reflectance_percent": {"450 nm": 76, "550 nm": 89, "633 nm": 90, "650 nm": 90}, "permittivity_at_633_nm": {"ε1": -21, "ε2": 5.9}, "interband_ε2": {"0.5 eV": 119, "0.75 eV": 42, "1 eV": 32, "1.25 eV": 23, "1.5 eV": 13, "2 eV": 4.7, "3 eV": 3.0, "5 eV": 3.9}, "plasmonic_quality_−ε1/ε2_at_633_nm": 3.6, "colour_CIELAB": {"L*": 95, "a*": -2, "b*": 9, "C*": 9}, "sunlight_absorbed_by_an_opaque_piece_percent": 14, "daylight_through_a_10_nm_film_percent": 42, "width_of_hyperbolic_range_eV": 0.0, "absorption_of_a_small_sphere_in_water_um2_per_um3": {"400 to 700 nm": 27, "700 to 1350 nm": 1.4}, "mean_interband_ε2_from_800_to_2500_nm": 37}, "ground_state": {"method": "r²SCAN", "program": "dft", "energy_above_hull_meV_per_atom": 53, "magnetic_order": "none"}, "notes_on_the_results": {"notes": ["The free electrons' plasma energy is 7.71 eV (8.1 along a, 7.8 along b and 7.2 along c). The plasmon is given for light polarised along a, where the crystal conducts best. That polarisation's ε₁ first rises through zero at 7.12 eV, but with an ε₂ of 2.4 that is too damped to count as a plasmon. With such a loss a zero counts only if its width is under a fifth of its energy, and this one's width is more than that energy. That polarisation has no plasmon up to 23 eV.", "Up to 8 eV, the mean ε₂ of the transitions between bands has local peaks of 135 at 0.4 eV and 4.4 at 3.8 eV. For light polarised along a, the ε₂ of the transitions between bands is already over 1 at 0.3 eV, the lowest energy that is looked at, so no onset is given.", "At 633 nm, depending on the polarisation, it reflects 91% along a, 91% along b and 88% along c, a contrast of 3 points.", "Between 0.5 and 5 eV, a small sphere of it in water absorbs with its most prominent peak at 3.16 eV, where its cross-section for each volume is 100 μm² per μm³ and ε is −4.0 + 2.8i for the polarisation that absorbs most. The sphere's plasmon needs ε₁ near −3.5 and a small ε₂.", "From 6.80 eV to 7.12 eV, ε₁ is negative for one polarisation and positive for another. But to count as hyperbolic it has to be larger in size than ε₂ in both, and no such range is 0.05 eV wide. Within that stretch it comes nearest at 6.92 eV, where ε is −0.09 + 2.5i along a, 0.09 + 2.3i along b and 0.08 + 2.5i along c."]}, "run_times": {"this_property": ["r²SCAN single point with independent-particle optics (6 atoms, 675 k-points, 87 bands, k·p interpolation between the k-points): 50 s on 4 vCPUs (AMD EPYC)."]}}